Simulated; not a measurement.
{"title": "The residual resistivity of amorphous Ta45N30O25", "composition, at.%": {"Ta": 45.0, "N": 30.0, "O": 25.0}, "series": ["The residual resistivity of amorphous Ta–N–O with Ta:N about 3:2", "The residual resistivity of amorphous Ta–N–O with about 25 at.% O"], "method": "The Kubo–Greenwood formula, summed by our own script on the levels and velocities of plane-wave PAW DFT in VASP 6.6.1, in r²SCAN, PBEsol and LDA, all on structures that PBEsol relaxed at 520 eV on 2×2×2 k-points. Each method has one self-consistent run on each cell, on 8 other inequivalent k-points, at 400 eV, with a Gaussian smearing of 0.1 eV and the PBE PAW datasets N, O and Ta. The runs have no spin, and no moments were tried. A periodic cell conducts perfectly by itself, so each one's conductivity, as a mean over directions, was summed with an added scattering rate η of 0.1 to 0.5 eV (a Lorentzian's half width), and fitted to 1/(ρ + aη) + cη. The result is the cells' mean ρ, and the extrapolation is our own. The atoms are at rest, so it leaves out phonons, as well as grain boundaries, surfaces, spin–orbit coupling and localisation beyond the cell.", "structures found by": "Three glasses of 140 atoms in a cube were quenched on the learned potential PET-MAD-XS, which has no spin, with every mass set to 40 u. Each random packing was held at 4200 K for 4 ps, cooled to 1260 K at a fixed volume, in 20 ps, and then further at zero pressure. The learned potential PET-MAD relaxed its atoms, and PBEsol then relaxed those and its volume. That is a far faster quench than any real one, and a deposited film may be less dense, differently ordered, partly crystalline or of several phases.", "our tests": "We haven't tested the size of the glass's cell, or the speed of its quench.", "lab check": "This method missed its lab check on glasses. r²SCAN (or PBEsol, for one with moments) was off by a factor of 1.5 on average, where our limit for passing is 1.35, against the measured resistivities of 14 amorphous alloys of transition metals with Si, Al or N. It was too low for 12 of them, and sevenfold too low for the richest in Si. It also put two of Ti with Si in the wrong order, among three pairs that differ only in composition. All were of two elements, only one had N, and none had Cu, Ru, Rh, Ir, B, C, O or two transition metals.", "doubts": ["Some of these results are doubtful; see the notes after them."], "results": {"r²SCAN": {"the residual resistivity, in µΩ·cm": 565, "the same from each cell alone, µΩ·cm": [643, 490, 562], "the same from η of 0.2 to 0.6 eV, µΩ·cm": 537, "states at the Fermi level, per eV and atom": 0.25}, "PBEsol": {"the residual resistivity, in µΩ·cm": 502, "the same from each cell alone, µΩ·cm": [595, 422, 491], "the same from η of 0.2 to 0.6 eV, µΩ·cm": 477, "states at the Fermi level, per eV and atom": 0.27}, "LDA": {"the residual resistivity, in µΩ·cm": 494, "the same from each cell alone, µΩ·cm": [586, 414, 483], "the same from η of 0.2 to 0.6 eV, µΩ·cm": 469, "states at the Fermi level, per eV and atom": 0.28}}, "the methods' range, as % of their mean": 14, "each element's rough share of the states at the Fermi level within the atoms' spheres, in r²SCAN, %": {"Ta": 88, "N": 7, "O": 5}, "the relaxed cells, in PBEsol": {"density, g/cm³": 11.9, "shortest and typical distance from an atom of the first element to the nearest of the second, Å": {"O–O": [2.34, 2.54], "O–N": [2.38, 2.62], "O–Ta": [1.82, 2.0], "N–N": [2.47, 2.72], "N–Ta": [1.87, 2.03], "Ta–Ta": [2.62, 2.83]}}, "the first cell": {"vectors, Å": [[12.105, 0.0, 0.0], [0.0, 12.105, 0.0], [0.0, 0.0, 12.105]], "atoms, Å": [["N", 9.59, 11.35, 9.5], ["N", 3.23, 6.12, 2.94], ["N", 1.29, 6.31, 4.75], ["N", 1.61, 0.37, 2.4], ["N", 7.03, 9.2, 4.5], ["N", 11.56, 5.21, 11.38], ["N", 9.12, 0.2, 3.14], ["N", 4.36, 11.13, 0.13], ["N", 7.42, 8.4, 7.96], ["N", 7.08, 0.96, 1.12], ["N", 7.97, 4.44, 7.31], ["N", 2.14, 2.1, 0.25], ["N", 4.53, 0.83, 9.18], ["N", 7.68, 6.42, 5.7], ["N", 5.9, 2.73, 5.97], ["N", 11.9, 1.28, 8.89], ["N", 8.1, 0.77, 8.26], ["N", 4.51, 2.87, 3.41], ["N", 2.31, 0.2, 10.68], ["N", 1.57, 10.45, 0.8], ["N", 0.08, 9.26, 8.71], ["N", 5.88, 11.95, 3.63], ["N", 3.93, 8.37, 4.86], ["N", 10.16, 5.75, 7.87], ["N", 10.14, 4.74, 1.66], ["N", 9.92, 8.07, 9.95], ["N", 8.72, 3.2, 3.55], ["N", 7.71, 6.06, 9.61], ["N", 4.8, 4.6, 1.2], ["N", 9.59, 6.84, 0.34], ["N", 1.35, 5.82, 1.21], ["N", 9.52, 10.79, 0.05], ["N", 5.79, 7.06, 2.99], ["N", 3.55, 3.48, 8.99], ["N", 8.34, 3.28, 0.54], ["N", 5.14, 10.15, 7.93], ["N", 5.31, 9.58, 2.21], ["N", 11.91, 3.66, 7.58], ["N", 3.95, 1.19, 5.81], ["N", 10.96, 2.69, 5.14], ["N", 4.88, 6.55, 6.59], ["N", 2.05, 8.86, 6.88], ["O", 8.34, 6.7, 2.88], ["O", 6.67, 0.52, 10.61], ["O", 6.94, 10.32, 0.38], ["O", 8.26, 2.28, 10.33], ["O", 10.1, 5.29, 4.78], ["O", 6.94, 4.57, 2.56], ["O", 11.48, 10.53, 2.45], ["O", 8.98, 8.9, 1.71], ["O", 11.63, 8.56, 12.07], ["O", 10.46, 0.2, 5.58], ["O", 1.37, 6.37, 9.95], ["O", 4.83, 2.3, 11.86], ["O", 10.81, 2.21, 1.8], ["O", 4.32, 5.87, 11.04], ["O", 11.3, 7.97, 5.98], ["O", 12.02, 11.44, 10.71], ["O", 10.63, 1.69, 11.17], ["O", 2.16, 8.87, 2.69], ["O", 0.6, 10.07, 4.7], ["O", 0.38, 11.67, 6.96], ["O", 3.17, 11.07, 3.89], ["O", 2.13, 9.19, 10.22], ["O", 4.47, 9.49, 10.34], ["O", 6.19, 7.95, 10.88], ["O", 6.37, 3.97, 10.52], ["O", 9.98, 4.03, 9.92], ["O", 11.38, 7.4, 2.77], ["O", 6.9, 6.81, 0.74], ["O", 3.61, 7.5, 8.65], ["O", 1.53, 0.71, 4.92], ["O", 2.58, 11.29, 8.12], ["O", 0.52, 6.46, 7.71], ["O", 4.13, 0.83, 1.86], ["O", 10.31, 10.25, 7.19], ["O", 3.93, 7.84, 0.66], ["Ta", 2.78, 5.04, 10.12], ["Ta", 9.69, 8.73, 11.84], ["Ta", 10.5, 3.49, 12.03], ["Ta", 6.62, 2.9, 4.04], ["Ta", 11.54, 6.67, 4.49], ["Ta", 0.85, 2.61, 4.82], ["Ta", 7.96, 3.96, 9.33], ["Ta", 7.76, 2.39, 7.02], ["Ta", 6.7, 9.9, 6.53], ["Ta", 9.14, 1.55, 4.83], ["Ta", 10.91, 7.57, 8.28], ["Ta", 9.75, 1.36, 9.31], ["Ta", 8.66, 1.87, 1.96], ["Ta", 0.74, 2.12, 1.91], ["Ta", 4.09, 8.5, 6.96], ["Ta", 11.29, 1.47, 6.92], ["Ta", 4.9, 10.13, 4.23], ["Ta", 8.96, 9.52, 8.73], ["Ta", 2.67, 12.1, 0.59], ["Ta", 2.25, 0.57, 6.78], ["Ta", 11.49, 6.1, 1.23], ["Ta", 5.08, 5.13, 3.21], ["Ta", 8.26, 5.37, 1.08], ["Ta", 9.64, 6.07, 10.57], ["Ta", 3.92, 8.07, 2.76], ["Ta", 10.82, 3.75, 3.3], ["Ta", 4.66, 2.29, 7.65], ["Ta", 5.98, 7.42, 5.01], ["Ta", 8.26, 6.52, 7.65], ["Ta", 3.73, 5.09, 7.57], ["Ta", 1.57, 2.77, 8.2], ["Ta", 10.15, 4.11, 6.62], ["Ta", 6.4, 5.97, 11.13], ["Ta", 0.75, 9.83, 11.34], ["Ta", 7.73, 11.12, 4.07], ["Ta", 1.22, 5.0, 6.48], ["Ta", 3.64, 3.39, 5.3], ["Ta", 0.28, 9.62, 6.51], ["Ta", 3.31, 6.33, 5.04], ["Ta", 6.3, 12.07, 8.44], ["Ta", 9.67, 10.74, 1.97], ["Ta", 6.15, 4.83, 6.17], ["Ta", 1.28, 10.54, 2.96], ["Ta", 8.13, 5.2, 4.13], ["Ta", 3.32, 2.04, 10.46], ["Ta", 1.31, 4.08, 12.07], ["Ta", 5.19, 9.31, 0.09], ["Ta", 11.48, 11.23, 8.76], ["Ta", 3.8, 2.92, 1.46], ["Ta", 7.94, 11.13, 10.89], ["Ta", 5.78, 11.58, 1.64], ["Ta", 0.59, 1.4, 10.76], ["Ta", 3.38, 5.89, 0.83], ["Ta", 1.68, 7.97, 8.68], ["Ta", 6.0, 0.58, 5.57], ["Ta", 7.18, 8.46, 2.54], ["Ta", 6.27, 9.3, 9.43], ["Ta", 6.82, 2.21, 11.68], ["Ta", 1.55, 4.82, 3.12], ["Ta", 3.68, 11.2, 9.66], ["Ta", 8.87, 11.73, 6.79], ["Ta", 11.84, 5.07, 9.27], ["Ta", 3.17, 1.08, 3.72]]}, "notes_on_the_results": {"doubts": ["Above about 300 µΩ·cm, localisation and the functionals' too small gaps matter, so the true value may be far higher."]}, "run_times": ["melting and quenching, on the learned potential PET-MAD-XS, 3 runs (140 atoms): 1,348 to 1,373 s each on 4 vCPUs (AMD EPYC).", "relaxations with the learned potential PET-MAD, and not DFT, 3 runs (140 atoms): 24 to 73 s each on 4 vCPUs (AMD EPYC, Intel Xeon).", "PBEsol relaxation, in VASP, 8 runs (140 atoms): 1,118 to 2,906 s each on 32 vCPUs (AMD EPYC, Intel Xeon).", "r²SCAN single point with optical matrix elements, in VASP, 3 runs (140 atoms): 472 to 703 s each on 32 vCPUs (AMD EPYC, Intel Xeon).", "PBEsol single point with optical matrix elements, in VASP, 3 runs (140 atoms): 330 to 492 s each on 32 vCPUs (AMD EPYC, Intel Xeon).", "LDA single point with optical matrix elements, in VASP, 3 runs (140 atoms): 399 to 550 s each on 32 vCPUs (AMD EPYC, Intel Xeon)."]}